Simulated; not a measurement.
{"formula": "Cs3Fe2Br9", "space_group": "P6_3/mmc", "property": "relaxed structure and formation energy", "method": {"name": "r²SCAN+U+rVV10 (U = 2.5 eV on Fe)", "program": "dft", "known_error": "On oxides and halides with a U in our tests, it missed measured formation enthalpies by 0.03 eV per atom and volumes by 2% on average. Its competing phases and elements may have used one too. Put on one zero, their energies agreed within 0.13 meV per atom in nine of ten, but about one magnetic run in fifty ended in another state."}, "notes": ["A learned potential took the relaxation's first steps, and DFT finished it. No distortion of lower symmetry was looked for, except any that an order of spins or orbitals brings, so the crystal may be unstable against one.", "The hull is built from a list of measured and predicted phases of these elements, in the same method. Most of those were relaxed by a learned potential and then loosely by DFT, which in a few left the potential's cell as it was.", "The energies of the metals with a U, and of O₂, F₂ and Cl₂, each have a shift that is fitted to measured formation enthalpies.", "A label such as Cs1 counts that element's sites, in the structure's order.", "The formation energy is relative to bcc Cs, Fe's fitted energy and solid Br₂.", "Our list of phases has no other structure of this formula, so none was compared.", "Its gap is called direct or indirect in the zone of the magnetic cell, which is twice as large as the crystal's primitive cell and folds its bands.", "In our tests on five chlorides and bromides, the gap in r²SCAN with a U was up to 1.5 eV too narrow.", "r²SCAN+U+rVV10 can choose the wrong magnetic order, or give one to a crystal that really has none."], "structure": {"cell": {"a": 7.524, "c": 18.628}, "sites": [["Cs", "2b", 0, 0, 0.25], ["Cs", "4f", "1/3", "2/3", 0.0802], ["Fe", "4f", "1/3", "2/3", 0.6548], ["Br", "6h", 0.5113, 0.0226, 0.25], ["Br", "12k", 0.1715, 0.343, 0.5875]], "relaxed_in": "r²SCAN+U+rVV10 (U = 2.5 eV on Fe)", "before_relaxation": {"source": "a measured one from the Crystallography Open Database", "space_group": "P6_3/mmc", "cell": {"a": 7.543, "c": 18.585}, "sites": [["Cs", "2b", 0, 0, 0.25], ["Cs", "4f", "1/3", "2/3", 0.0831], ["Fe", "4f", "1/3", "2/3", 0.6536], ["Br", "6h", 0.512, 0.024, 0.25], ["Br", "12k", 0.1727, 0.3454, 0.588]]}}, "values": {"formation_energy_eV_per_atom": -1.344, "energy_above_hull_meV_per_atom": 0, "band_gap_eV": 1.84, "gap_is_direct": false, "least_direct_gap_eV": 1.91, "density_g_per_cm3": 4.47, "volume_Å3_per_atom": 32.62, "magnetic_order": "antiferromagnetic", "kind_of_order_is_decided_in_this_method": true, "net_moment_μB_per_formula_unit": 0.0, "dimensions_of_bonding": 3, "is_polar": false, "nearest_neighbours_Å": {"Fe–Br": 2.45, "Cs–Br": 3.76}, "neighbours": {"Cs1": "12 Br at 3.76 Å [CsBr₁₂ anticuboctahedron]", "Cs2": "12 Br (6 at 3.76, 3 at 3.77 and 3 at 3.92 Å) [CsBr₁₂ cuboctahedron]", "Fe": "6 Br (3 at 2.45 and 3 at 2.69 Å) [FeBr₆ octahedron, angles 81 to 96°]", "Br1": "2 Fe at 2.69 Å (82° apart) and 4 Cs (2 at 3.76 and 2 at 3.92 Å)", "Br2": "1 Fe at 2.45 Å and 4 Cs (3 at 3.76 and 1 at 3.77 Å)"}, "shortest_distances_of_other_pairs_Å": {"Fe–Fe": 3.55}, "lowest_mixture_of_other_formulas": [{"formula": "CsFeBr4", "space_group": "P2_1/c", "share_of_atoms": 0.857, "formation_energy_eV_per_atom": -1.189, "structure_is_by_analogy": true}, {"formula": "CsBr", "space_group": "Pm-3m", "share_of_atoms": 0.143, "formation_energy_eV_per_atom": -2.06, "structure_is_from": "the Materials Project"}], "energy_above_that_mixture_meV_per_atom": -30}, "measured": ["Measured at 299 K: a = 7.543 Å and c = 18.585 Å (Wei et al., Journal of Materials Chemistry C, 2017; COD 7236991). The relaxed volume is 0.3% smaller. In the measured cell, the relaxed fractional coordinates put every atom within 0.06 Å of its measured place.", "The measured magnetic order is antiferromagnetic, down to 2 K, from the magnetic susceptibility (Wei et al., arXiv:1710.07514, 2017).", "The measured Néel temperature is 13 K, by magnetic susceptibility (Wei et al., arXiv:1710.07514, 2017).", "The measured Weiss temperature is −36.1 K, fitted from 50 to 300 K, by magnetic susceptibility (Wei et al., arXiv:1710.07514, 2017).", "A real order can be non-collinear, or repeat over a longer distance than any of the few arrangements that are calculated.", "Measured: volume 32.70 Å³/atom (299 K, diffraction)."], "notes_on_the_results": {"notes": ["Through its 6 Br, Fe shares a face with 1 Fe. That count leaves out Cs.", "The relaxed crystal is itself among the listed phases, and the Materials Project or the COD lists a sample in its space group.", "Occupations of the d shells' natural orbitals, out of 1 for each spin, with U = 2.5 eV on Fe: Fe, majority 1.00 × 5 and minority 0.38, 0.37, 0.09, 0.08 × 2."]}, "run_times": {"relaxation_and_ground_state": ["r²SCAN+U+rVV10 single point, 15 runs (spin-polarised): from 12 s (28 atoms, 18 k-points, light settings) to 77 s (56 atoms, 36 k-points) on 16 vCPUs (AMD EPYC), summing to 7.0 min.", "r²SCAN+U+rVV10 single point (28 atoms, 18 k-points, light settings): 20 s on 4 vCPUs (AMD EPYC).", "r²SCAN+U+rVV10 relaxation (28 atoms, 18 k-points, spin-polarised, 7 steps): 34 s on 16 vCPUs (AMD EPYC).", "r²SCAN+U+rVV10 single point with band energies, 2 runs (56 atoms, 36 k-points, spin-polarised): 2.0 min (bands at 21 k-points) and 3.5 min (bands at 28 k-points) on 16 vCPUs (AMD EPYC).", "Together these used 3.5 vCPU-hours."]}}